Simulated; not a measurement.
{"formula": "Ba3Be2O5", "space_group": "P2_1/c", "property": "refractive index and optical absorption", "method": {"name": "r²SCAN by independent particles, moved to HSE06's gap, without excitons, local fields, phonons or spin–orbit coupling", "program": "dft", "known_error": "In our tests on 54 crystals with direct gaps over 1.2 eV, it missed the refractive index measured below the gap by 3% on average, while Abbe numbers were about a quarter too high, and absorption near the edge was often only half the measured."}, "notes": ["The onsets rest on HSE06's gap, which is too narrow in such oxides, and leave out excitons, which lower a real edge and so take back some of that error: little of it in MgO, and more than all of it in cubic Li₂O.", "The remaining notes are on the crystal's structure and ground state.", "The gap in r²SCAN is typically 20 to 30% too narrow, by our tests."], "structure": {"cell": {"a": 3.981, "b": 10.152, "c": 8.36, "beta": 101.15}, "sites": [["Ba", "2a", 0, 0, 0], ["Ba", "4e", 0.4845, 0.1806, 0.6354], ["Be", "4e", 0.1481, 0.6016, 0.1356], ["O", "2c", 0, 0, 0.5], ["O", "4e", 0.0756, 0.7488, 0.0921], ["O", "4e", 0.4064, 0.5561, 0.2876]], "relaxed_in": "r²SCAN", "starting_structure": "a guess, made by putting other elements into another crystal's structure, and relaxing or resizing it with learned potentials"}, "values": {"refractive_index_at_long_wavelengths": 1.81, "electronic_permittivity": 3.29, "refractive_index_at_589_nm": 1.84, "refractive_index_at_589_nm_by_polarisation": {"at 38° from a": 1.84, "along b": 1.84, "at 49° from c": 1.85}, "birefringence_at_long_wavelengths": 0.018, "birefringence_at_589_nm": 0.018, "abbe_number": 41, "onset_of_direct_absorption_at_1_per_μm_eV": 5.47, "onset_above_band_gap_eV": 0.44, "onset_of_direct_absorption_at_10_per_μm_eV": 6.09, "direct_absorption_at_589_nm_per_μm": 0, "efficiency_of_an_ideal_solar_cell_0.5_μm_thick_by_direct_absorption_percent": 0.0}, "ground_state": {"method": "r²SCAN", "program": "dft", "energy_above_hull_meV_per_atom": 10, "magnetic_order": "none"}, "notes_on_the_results": {"notes": ["Every transition is moved up by 0.93 eV, which makes the least direct gap 5.10 eV, as in HSE06. The band gap in HSE06 is 5.03 eV, and without phonons nothing is absorbed between the two.", "The transition across r²SCAN's least direct gap, at Γ, is weak: its Kane energy 2|p|²/m is 0.14 eV, as a mean over polarisations. The first transition at that point whose mean Kane energy is 1 eV or more lies 0.82 eV higher.", "Direct absorption that is under 1 per μm, but can still matter in a thick piece, begins at the least direct gap of 5.10 eV.", "Some polarisation reaches 1 per μm at 5.30 eV, and at 5.66 eV all of them do, a spread of 0.35 eV. The first polarisation lies along b and the last at 38° from c, 90° apart.", "Up to 12 eV, the mean ε₂, smoothed by 0.1 eV, has a peak of 4.0 at 8.1 eV."]}, "run_times": {"this_property": ["HSE06 single point with band energies (20 atoms, 20 k-points, bands at 6 k-points): 13 s on 16 vCPUs (AMD EPYC).", "r²SCAN single point with independent-particle optics (20 atoms, 56 k-points, 162 bands, k·p interpolation between the k-points): 87 s on 4 vCPUs (AMD EPYC).", "r²SCAN single point with independent-particle optics (20 atoms, 56 k-points, 1 k-point for the optics, 68 empty bands): 31 s on 4 vCPUs (AMD EPYC).", "Together these used 11 vCPU-minutes."]}}